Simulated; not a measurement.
{"formula": "YNb2Co9", "space_group": "R-3m", "property": "plasma frequency and Fermi velocity", "method": {"name": "r²SCAN", "program": "The DFT code and BoltzTraP2 26.3.1", "known_error": "In our tests on 28 metals, its plasma frequencies missed the measured ones by 13% in the median and were mostly too high, most of all in the magnets Fe and FeSn, at 1.7 and 2.6 times the measured."}, "notes": ["BoltzTraP2 interpolated the bands from 1030 irreducible k-points. The sums over the Fermi surface are at 300 K, without spin–orbit coupling. The plasma frequency is Drude's, unscreened. All electrons are taken to have one mean free path λ, which isn't calculated. Correlations that make electrons heavier are left out.", "These are the figures of the magnetic order that is given, and can change much with that order.", "The remaining notes are on the crystal's structure and ground state.", "r²SCAN puts the magnetic metals Cr, Fe and Co too low in energy beside many of their compounds, so one that has been made can seem unstable, most of all where that element is among its competing phases.", "r²SCAN can give a metal moments that are too large, or that the real one lacks, and can choose the wrong order."], "structure": {"cell": {"a": 4.836, "c": 23.547}, "sites": [["Y", "3a", 0, 0, 0], ["Nb", "6c", 0, 0, 0.1452], ["Co", "3b", 0, 0, 0.5], ["Co", "6c", 0, 0, 0.3328], ["Co", "18h", 0.1655, 0.8345, 0.2482]], "relaxed_in": "r²SCAN", "starting_structure": "a calculated one from the Alexandria database"}, "values": {"plasma_frequency_eV": 2.5, "rms_fermi_velocity_1e5_m_per_s": 1.71, "resistivity_times_mean_free_path_1e-16_ohm_m2": 15.9, "lowest_plasma_frequency_eV": 2.24, "highest_plasma_frequency_eV": 2.62, "resistivity_times_mean_free_path_along_best_axis_1e-16_ohm_m2": 14.4, "resistivity_times_mean_free_path_along_worst_axis_1e-16_ohm_m2": 20.0, "spin_polarisation_of_current_percent": 28}, "ground_state": {"method": "r²SCAN", "program": "dft", "energy_above_hull_meV_per_atom": 44, "magnetic_order": "ferromagnetic"}, "notes_on_the_results": {"notes": ["The plasma frequency is 2.62 eV in the ab plane and 2.24 along c, with a root mean square of 2.50.", "The resistivity times λ is 14.4 × 10⁻¹⁶ Ω m² in the ab plane and 20.0 along c, with a harmonic mean of 15.9.", "The mean plasma frequency is 2.00 eV for the majority spin and 1.50 eV for the minority spin, which add in squares. In these sums the two spins have 0.29 and 0.80 states per eV and atom, with root-mean-square velocities of 2.67 and 1.19 × 10⁵ m/s. With one relaxation time, the current's spin polarisation is 28%, in favour of the majority spin."]}, "run_times": {"this_property": ["r²SCAN single point with band energies, 10 runs (12 atoms, 500 k-points, spin-polarised): from 32 s (bands at 144 k-points) to 2.0 min (bands at 343 k-points) on 16 vCPUs, summing to 12 min.", "BoltzTraP2, band interpolation and Boltzmann transport, 4 runs (12 atoms, 21 bands): from 7 s (58 irreducible k-points) to 14 s (1,030 irreducible k-points) on 4 vCPUs (AMD EPYC), summing to 39 s.", "Together these used 3.3 vCPU-hours."]}}